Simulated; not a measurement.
{"formula": "As2Se2S", "space_group": "R-3m", "property": "orbital make-up of the electronic states", "method": {"name": "r²SCAN+rVV10, with Löwdin's projections of the states", "program": "our DFT code", "known_error": "In our tests on 61 crystals, our DFT code and VASP agreed within 0.05 eV on a centre and 1 point on a share nine times in ten, but another choice of orbitals often changes a share by 10 to 60% of itself, and typically moves a centre by 0.1 eV, or by 0.3 for an early metal's d and 0.7 for a metal's p."}, "notes": ["Our DFT code projects the states on free atoms' orbitals, made orthogonal by Löwdin's method, and our own script averages over energy, so counts and shares are approximate.", "A shell's centre is the mean energy of the middle 80% of its filled states, over all its element's atoms, and its marks are the means around their 10% and 90% points. Its count includes its share of the bonds, so a formally empty shell has one too.", "Energies are from the valence-band top, and states are counted down to −17 eV. A shell may have gaps between its marks, so its centre is a mean and needn't be a level. Weight in a distant band can pull a mark far out, and the centre too.", "The shares of the highest filled and the lowest empty state are means over any states that are degenerate with them. Those within 0.3 eV can differ, since a flatter band nearby can outweigh that state.", "The rest of the states lies in shells that aren't named, such as most elements' outer s, or in no orbital, as between the atoms.", "These states are calculated without spin–orbit coupling, which would split Se 4p."], "caution": "The crystal's structure or ground state is in some doubt; see the notes after the results.", "values": {"filled_shells": {"As 4s": {"electrons_per_atom": 1.9, "centre_eV": -10.41, "lower_mark_eV": -14.9, "upper_mark_eV": -1.8}, "As 4p": {"electrons_per_atom": 2.7, "centre_eV": null, "lower_mark_eV": null, "upper_mark_eV": -2.4}, "Se 4p": {"electrons_per_atom": 4.2, "centre_eV": -3.14, "lower_mark_eV": -6.9, "upper_mark_eV": -0.9}, "S 3p": {"electrons_per_atom": 4.5, "centre_eV": -3.35, "lower_mark_eV": -7.5, "upper_mark_eV": -0.9}}, "shares_within_0.3_eV_of_the_valence_band_top_percent": {"Se 4p": 52, "S 3p": 21, "As 4s": 17, "As 4p": 6, "the rest": 3}, "shares_within_0.3_eV_of_the_conduction_band_bottom_percent": {"As 4p": 61, "Se 4p": 21, "As 4s": 2, "S 3p": 1, "the rest": 15}, "shares_of_the_highest_filled_state_percent": {"Se 4p": 63, "As 4s": 22, "S 3p": 11, "the rest": 4}, "shares_of_the_lowest_empty_state_percent": {"As 4p": 65, "Se 4p": 6, "As 4s": 2, "the rest": 26}}, "structure": {"cell": {"a": 3.718, "c": 27.74}, "sites": [["As", "6c", 0, 0, 0.3924], ["Se", "6c", 0, 0, 0.2212], ["S", "3a", 0, 0, 0]], "relaxed_in": "r²SCAN+rVV10", "starting_structure": "a calculated one from the Alexandria database"}, "ground_state": {"method": "r²SCAN+rVV10", "program": "our DFT code", "energy_above_hull_meV_per_atom": 46, "magnetic_order": "none"}, "notes_on_the_results": {"notes": ["Part of As 4p lies far down, among the s bands, which pull its lower mark down to −12.1 eV, and can pull its centre too, which comes out at −4.96 eV, so neither is given as a value.", "The remaining notes are on the crystal's structure and ground state.", "Another structure of this formula, one from our own calculations in space group P1, lies 44 meV per atom below the crystal.", "At its size, the gap in r²SCAN+rVV10 is typically 20 to 40% too narrow, by our tests, and can be under half the real one."]}, "run_times": {"this_property": ["Our DFT code, r²SCAN+rVV10 single point with density of states (5 atoms, 9×9×9 k-mesh, 17×17×17 k-mesh for the density of states): 16 s on 16 vCPUs (AMD EPYC)."]}}